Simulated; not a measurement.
{"formula": "Y5Ag2", "space_group": "C2/c", "property": "Bader charges", "method": {"name": "r²SCAN, with Bader's analysis of the density", "program": "our DFT code", "known_error": "In our tests on over 100 crystals, our DFT code's and VASP's mean charges of an element differed by 0.01 e in the median, and by about 0.3 e at most, in perchlorates, where our DFT code's match a calculation with all the electrons."}, "notes": ["Sites are numbered by element in the order of the structure's list, and are given only where an element's atoms differ by 0.05 e or more.", "A Bader charge is not an oxidation state: in a salt it's usually smaller, and in an alloy it also counts how the atoms share the space.", "Our own script averages the atoms' charges, and gives any maximum of the density on a bond between two like atoms of a non-metal or metalloid to those atoms.", "Electrons between the atoms, as in an electride, count as an atom's unless the density has a maximum there."], "values": {"mean_charges_e": {"Y": 1.1, "Ag": -2.75}, "charges_of_unlike_sites_e": {"Y1": 1.28, "Y2": 1.2, "Y3": 0.9}, "mean_basin_volumes_Å3": {"Y": 23.4, "Ag": 42.3}}, "structure": {"cell": {"a": 16.822, "b": 6.868, "c": 6.997, "beta": 95.01}, "sites": [["Y", "4e", 0, 0.045, 0.25], ["Y", "8f", 0.0944, 0.3759, 0.9546], ["Y", "8f", 0.2231, 0.0524, 0.2945], ["Ag", "8f", 0.1106, 0.2173, 0.5493]], "relaxed_in": "r²SCAN", "starting_structure": "a calculated one from the Alexandria database"}, "ground_state": {"method": "r²SCAN", "program": "our DFT code", "energy_above_hull_meV_per_atom": 45, "magnetic_order": "none"}, "run_times": {"this_property": ["Our DFT code, r²SCAN single point with Bader charges (14 atoms, 240 k-points): 22 s on 16 vCPUs (AMD EPYC)."]}}